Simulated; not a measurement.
{"formula": "TbCr2Si2", "space_group": "I4/mmm", "property": "magnetic moments under pressure", "method": {"name": "r²SCAN, from cells of slightly less and more volume with the shape and atoms relaxed, at 0 K", "program": "our DFT code", "known_error": "In our tests of r²SCAN on three strongly magnetic metals, the net moment's fall with pressure was within 12% of the measured one in two of them, but three times too small in YFe₂, and in 29 crystals whose d ln m/d ln V was 1 or more, another meta-GGA found no magnetic order in half, and typically differed by a factor of two in the rest; none of those tests used our PAW files with 4f in the core."}, "notes": ["r²SCAN can give V, Cr or Mn moments that are too large, or that the real metal lacks, and may then make it far too soft. In one test, on ten metals in which a third or more of the atoms were of those elements and had at least 1 μB, three bulk moduli were 24 to 43% below the measured ones, and the rest within 18%.", "The remaining notes are on the crystal's structure and ground state.", "Tb is calculated as trivalent, with its 4f electrons held in the core, so their moment and levels are left out. Its PAW file is pslibrary's, regenerated with an added f projector that was set by agreement with VASP.", "r²SCAN can give a metal moments that are too large, or that the real one lacks, and can choose the wrong order.", "r²SCAN's large moments on Cr made several metals' volumes over 5% too large in our tests."], "structure": {"cell": {"a": 3.986, "c": 10.7}, "sites": [["Tb", "2a", 0, 0, 0], ["Cr", "4d", 0, 0.5, 0.25], ["Si", "4e", 0, 0, 0.3885]], "relaxed_in": "r²SCAN", "starting_structure": "a calculated one from the Materials Project"}, "values": {"log_moment_slope_with_log_volume": 1.06, "hydrostatic_bulk_modulus_GPa": 102}, "ground_state": {"method": "r²SCAN", "program": "our DFT code", "energy_above_hull_meV_per_atom": 0, "magnetic_order_without_4f_moments": "antiferromagnetic"}, "repeats": [{"of": "a calculation under pressure", "report": ["This is VASP's calculation of the response to pressure, in r²SCAN, after the crystal was relaxed again.", "Under pressure: with 2% less and more volume (steps of 0.02 in ln V), and the shape and atoms relaxed, in the same magnetic order, the pressure changes by +2.12 and −1.94 GPa, which is a bulk modulus of 102 GPa.", "The integral of the spin density's size, which is 1.43 μB per atom, changes by −2.18% when squeezed and by +2.06% when stretched, so d ln m/d ln V is 1.06.", "To allow for noise, this repeat takes a kink 1.5 times as large as a first run would. It may leave a strained cell's shape less fully relaxed.", "The f projector that our DFT code uses for Tb was set by agreement with VASP, so the two codes aren't wholly independent here."], "run_times": {"this_calculation": ["The learned potential PET-OMat, finite-difference Hessian to precondition DFT's relaxation, 4 runs (5 atoms): 8 to 17 s each on 4 vCPUs (AMD EPYC), summing to 48 s."]}}], "notes_on_the_results": {"notes": ["With 2% less and more volume (steps of 0.02 in ln V), and the shape and atoms relaxed, in the same magnetic order, the pressure changes by +2.12 and −1.95 GPa, which is a bulk modulus of 102 GPa. Each 1% of volume changes a by 0.37% and c by 0.27%.", "The integral of the spin density's size, which is 1.43 μB per atom, changes by −2.17% when squeezed and by +2.06% when stretched, so d ln m/d ln V is 1.06."]}, "run_times": {"this_property": ["Our DFT code, r²SCAN relaxation in a fixed cell, 5 runs (5 atoms, 972 k-points, spin-polarised): from 11 s (1 step) to 17 s (3 steps) on 16 vCPUs (AMD EPYC), summing to 73 s."]}}